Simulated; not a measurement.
{"formula": "CaY5Al3", "space_group": "P6_3/mcm", "property": "relaxed structure and formation energy", "method": {"name": "r²SCAN", "program": "dft", "known_error": "On alloys and other crystals with few anions or none in our tests, it missed measured formation enthalpies by 0.05 eV per atom and volumes by 1.5% on average. Its competing phases and elements may have used any of our builds. Put on one zero, their energies agreed within 0.13 meV per atom in nine of ten, but about one magnetic run in fifty ended in another state."}, "notes": ["A learned potential took the relaxation's first steps, and DFT finished it. No distortion of lower symmetry was looked for, except any that an order of spins or orbitals brings, so the crystal may be unstable against one.", "The hull is built from a list of measured and predicted phases of these elements, in the same method. Most of those were relaxed by a learned potential and then loosely by DFT, which in a few left the potential's cell as it was.", "In our tests the cohesive energies of 22 transition metals missed by 0.4 eV per atom on average, and a compound carries its elements' errors in proportion.", "The states at the Fermi level are averaged over about 0.1 eV.", "A label such as Y1 counts that element's sites, in the structure's order.", "The formation energy is relative to fcc Ca, hcp Y (ferromagnetic in r²SCAN, unlike the real metal; the moments lower that metal by about 40 meV per Y atom) and fcc Al.", "Our list of phases has no other structure of this formula, so none was compared."], "caution": "Some of these results are doubtful; see the notes after them.", "values": {"formation_energy_eV_per_atom": -0.313, "energy_above_hull_meV_per_atom": 21, "cohesive_energy_eV_per_atom": 4.03, "band_gap_eV": 0.0, "states_at_fermi_level_per_eV_per_atom": 0.69, "unenhanced_sommerfeld_coefficient_mJ_per_K2_per_mol_of_atoms": 1.63, "density_g_per_cm3": 3.88, "volume_Å3_per_atom": 26.88, "magnetic_order": "antiferromagnetic", "kind_of_order_is_decided_in_this_method": false, "net_moment_μB_per_formula_unit": 0.0, "dimensions_of_bonding": 3, "is_polar": false, "nearest_neighbours_Å": {"Y–Al": 3.03, "Ca–Ca": 3.35, "Y–Y": 3.35}, "neighbours": {"Ca": "2 Ca at 3.35 Å, 6 Y at 3.43 Å and 6 Al at 3.53 Å", "Y1": "8 Y (2 at 3.35 and 6 at 3.50 Å) and 6 Al at 3.45 Å", "Y2": "5 Al (1 at 3.03, 2 at 3.06 and 2 at 3.35 Å), 2 Ca at 3.43 Å and 4 Y at 3.50 Å", "Al": "9 Y at 3.03 to 3.45 Å and 2 Ca at 3.53 Å"}, "lowest_mixture_of_other_formulas": [{"formula": "Y3Al2", "space_group": "I4/mcm", "share_of_atoms": 0.556, "formation_energy_eV_per_atom": -0.4, "structure_is_by_analogy": true}, {"formula": "Y2Al", "space_group": "Pnma", "share_of_atoms": 0.333, "formation_energy_eV_per_atom": -0.336, "structure_is_from": "the Materials Project"}, {"formula": "Ca", "share_of_atoms": 0.111}], "energy_above_that_mixture_meV_per_atom": 21}, "structure": {"cell": {"a": 9.134, "c": 6.696}, "sites": [["Ca", "2b", 0, 0, 0], ["Y", "4d", "1/3", "2/3", 0], ["Y", "6g", 0.328, 0, 0.25], ["Al", "6g", 0.6593, 0, 0.25]], "relaxed_in": "r²SCAN", "before_relaxation": {"source": "a calculated one from the Alexandria database", "space_group": "P6_3/mcm", "cell": {"a": 9.135, "c": 6.687}, "sites": [["Ca", "2b", 0, 0, 0], ["Y", "4d", "1/3", "2/3", 0], ["Y", "6g", 0.3301, 0, 0.25], ["Al", "6g", 0.6603, 0, 0.25]]}}, "notes_on_the_results": {"notes": ["The relaxed crystal is itself among the listed phases, one from Alexandria.", "The magnetic order is undecided, since the lowest states are too close to rank with confidence. DFT often gives a metal weak moments that the real one lacks, so this one's may not be real.", "In its magnetic order, a distortion shifts atoms by up to 0.04 Å, which is averaged out in the structure that is given."]}, "run_times": {"relaxation_and_ground_state": ["The learned potential PET-MAD, first guess at the structure, which DFT may not use (18 atoms): 13 s on 4 vCPUs (AMD EPYC).", "r²SCAN single point, 2 runs (18 atoms): 18 s (150 k-points, light settings) and 37 s (36 k-points, spin-polarised) on 4 vCPUs (AMD EPYC).", "r²SCAN single point, 9 runs: from 10 s (18 atoms, 288 k-points) to 74 s (18 atoms, 150 k-points, spin-polarised, light settings) on 16 vCPUs (AMD EPYC), summing to 4.9 min.", "r²SCAN relaxation, 4 runs: from 9 s (18 atoms, 96 k-points, 5 steps) to 2.3 min (36 atoms, 48 k-points, spin-polarised, 7 steps) on 16 vCPUs (AMD EPYC), summing to 5.6 min.", "r²SCAN single point with band energies (36 atoms, 144 k-points, bands at 48 k-points, spin-polarised): 3.9 min on 16 vCPUs (AMD EPYC).", "Together these used 3.9 vCPU-hours."]}}